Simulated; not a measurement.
{"film": "HfSi", "face": "HfSi(210)", "precursor": "HfF4", "co_reactants": ["SiH3CH3"], "about": "A calculated cycle of thermal atomic layer deposition (ALD), in growth on one face of the film itself, so it says nothing of nucleation on another material. Its values are calculated, and use a measurement only where they say so. The precursor and the process may never have been tried, and volatility wasn't calculated. * marks an adsorbed species, (g) a gas and (s) a solid. Formulas show which atoms are joined, and no multiple bonds.", "caveat": "In rev-vdW-DF2's tests of this slab with Cl, CO and an adatom, a finer k-mesh than the energies' moved an energy of adsorption by up to 0.004 eV (0.2%), a wider cell (where the site was the same) by 0.009 eV (0.5%), and more held layers by 0.07 eV (4.1%), where the percentages are of those energies' mean size.", "series": ["Thermal ALD on HfSi(210) with SiH3CH3, in which the metal's precursor changes", "Thermal ALD on HfSi(210) from HfF4, in which the co-reactant changes", "Thermal ALD from HfF4 and SiH3CH3, in which the film or its face changes"], "conditions": "HfF4 at 10 Pa for 2 s, then SiH3CH3 at 100 Pa for 10 s, each followed by 5 s in vacuum. Single HfF4 units are in equilibrium with larger molecules, which are taken to land as such units with no barrier.", "method": {"slab": "The slab was cut from the crystal at rev-vdW-DF2's lattice (a = 6.878, b = 3.778, c = 5.234 Å), and is 6.0 Å thick, with its lowest 42% of atoms held and Si outermost. In rev-vdW-DF2 it had the lowest surface energy of 39 endings of 9 low-index faces that aren't polar, each in its smallest cell, at chemical potentials midway between those of the film's equilibria with its two neighbouring solids.", "dft": "Plane-wave PAW DFT in our DFT code. Each adsorbed fragment and each step was calculated alone on a slab about 11 to 14 Å wide. Learned potentials proposed poses and paths, and rev-vdW-DF2 gave the structures and the adsorbates' harmonic vibrations. r²SCAN+rVV10, optB88-vdW and RPBE are single points on those. optB88-vdW is close kin to rev-vdW-DF2, so their agreement shows little. RPBE has no dispersion, and can leave a molecule unbound on those structures, which acts as a false barrier to its landing, so its kinetics means little for bulky precursors.", "network": "The steps were listed by rule: the loss of each ligand, the scissions of small fragments, chosen transfers of H and of ligands, and the ways to volatile products. A step outside that list may be faster. A metal complex or silane that any of our cycles doses is taken only in the pose in which it lands, even where a step makes it on the face. Some have a form that is lower by 0.2 to about 2 eV, so such a step can be far too slow. No step here joins C* to C2*, which can matter. ", "rates": "Harmonic transition-state theory, on the adsorbates' own modes less a saddle's lowest, with those under 50 cm⁻¹ raised to that, and ideal gases with their full entropy. There's no tunnelling, and equivalent paths count once. Diffusion and a molecule's landing in its adsorbed state are assumed to have no barrier. An atom joins or leaves a solid, with no barrier, as a bare adatom. On a flat face a lone one usually lies well above the solid, so the last ligand may leave more easily at a real step or island. A metal atom can also do so with one of the face's O, as at a kink, and in a further run with one halogen. Either can give etching, which may or may not be real. Where DFT's layers of a compound film's own elements, or of Al or Zn, gather into islands, atoms also pass straight between those and the solids, which can speed etching as well as growth, though a step's values are a lone adatom's. Other atoms first have to leave theirs.", "simulation": "Our own mean-field rate equations, with 15 sites a nm² and nothing fitted to measurements, ran from the clean face for up to 100 cycles. Residues can go on building up for thousands, so even a growth that isn't marked as still changing may later fall, or stop. By-products never return, one with a metal, Si or B but no C or H leaves no faster than its vapour pressure in that functional allows (where it isn't also a reactant, and the calculated solids and 100 Pa of O2 can make it up; RPBE's is often many powers of ten above the others', and can give false etching), and the face keeps its structure. In a cycle, residues stay on top and block the face, and a solid that their chemical potentials favour is only noted. The precursor was also run by itself, on the steps that all its cycles on this face share, and once more with its metal's carbides, nitrides, oxides and phosphides free to grow and one atomic layer of the film within reach. Any carbon of its own can also become graphite, with no barrier, in a third such run, and in no other. In those three its own O, and its N except on a nitride, are crowded as its other fragments are. No other solid has a surface of its own, so the model can miss the growth of an oxide that ends a real window. The cycles ended sooner only where they repeated exactly, or were very slow to integrate. Any others are marked as still changing if their deposit varied by over 5% plus 0.005 atoms a nm² in the last 30, unless they swing. A swing's mean can depend on the time steps. The metal and each calculated compound of the film's two elements can grow, with no barrier to nucleation or to mixing, though a bare metal atom reaches a compound only through its pure solid, and one atomic layer of the earlier film can react in each cycle, or in the whole of a reactant's run by itself. Many windows rest on that depth. Si or B that nothing takes up stays adsorbed, so its dose limits itself by assumption. Bare foreign adatoms that are under 1e-20 a site name no solid, unless the face also holds islands of them, or bare carbon chains.", "crowding": "A fragment's binding weakens as in DFT's layers of it, or of one with the same two or more atoms other than H, and steeply beyond the densest, which a small cell can make too sharp for a large ligand. Any other, and NH3, is raised by the layer's spreading pressure times its van der Waals footprint, and if it's volatile by at most its binding. Any attraction in DFT's layers is left out, unless single atoms gather into islands. A gas with a calculated vapour pressure counts as volatile above 1e-4 Pa, a sharp switch that can itself start or stop the growth. Only this cycle's own layers lend their curves, so another cycle on this face may crowd the same fragment differently. A molecule that may lie on top of the layer takes almost no room, so one that evaporates slowly can pile up past a layer. A metal complex's saddle is raised as its reactants are, and any other by the mean of its two sides. There are no hydrogen bonds between unlike species, so NH3 and H2O are hindered too much. In 5678 of our rev-vdW-DF2 calculations of a fragment or a saddle in a layer of another, made after this rule was chosen, the mean rise was 0.52 eV, and 0.80 eV by this rule, whose mean error was 0.50 eV (77% of the rises' mean size). 40% of those layers were of O, CO, Cl or F, and 75% on pure metals. A full layer can jam, since a step's products need their whole size in it, which can give a false lack of growth. Growth can be very sensitive to those sizes: making one residue 7% smaller cut one cycle's a hundredfold, and giving fragments that differ only in H their own sizes, in place of one, moved some onsets by over 200 K, in several functionals alike. The model also assumes that H crowds only H, that bare metal atoms crowd only each other, that a co-reactant's own O, N, halogen, Si, B, Al or Zn species crowd only each other (but for O beside a halide or oxide precursor), and that all the rest crowd each other. In DFT's layers those groups do crowd each other. The assumption stands in for a real layer's defects and for reactions on top of it, so the groups' amounts can add up to more than a real face holds. One further run has a single group."}, "checks_against_measurements": ["This model missed our pass mark against published processes (70% of each outcome right, and temperatures within 50 K, better than guessing their median and 75% in order). So did an earlier version, whose cases guided its changes. It ran at its own doses, on flat faces, and is fitted to no case, but wasn't built blind to any. Growth counted, self-limited or not, at any temperature that the paper tried, unless one foreign solid stayed favoured. The figures are rev-vdW-DF2's. Its new cases are too few for a pass. Of 6 processes that grew the metal, it grew it in 3, but all of those are just old cases with one more dose. In 6 that grew an oxide or a nitride, it grew no metal, but nothing else either. For 7 precursors, its temperatures of decomposition were a mean 219 K from the published ones (42% of the absolute temperature; +162 K with its sign), or 120 K (23%; +40 K) if their carbon can become graphite, against 85 K for guessing their median. Many of the published ones are only upper bounds, and one is disputed. On the old cases, which are no test of the changes, it grew the metal in 19 of the 24 that did (RPBE in 4, and rev-vdW-DF2 in 2 if every adsorbate crowds every other), and wrongly in 3 of the 11 that didn't. It was off by 78 K (16%; +58 K) in 18 lowest reported temperatures of growth, against 47 K for guessing, and by 267 K (50%; +255 K) in 8 of decomposition, or 126 K (24%; +37 K) with graphite, against 86 K. Temperatures outside 50 to 650 °C count as those ends, and without graphite 9 of the 15 precursors didn't decompose below 650 °C. Most of the processes that grew the metal burn the ligands of Ru, Rh or Ir, and none confirms the model's growth from a chloride, or of a silicide or an aluminide.", "The model also missed our pass mark on published processes for Co, Cu, Ni, Pt, W and four nitrides, with no silicide or aluminide among them. They were listed beforehand, but the model was then changed after runs on closely related cycles, and a few weren't calculated. In rev-vdW-DF2 it grew the metal in 13 of 15 that did (7 if every adsorbate crowds every other, and 4 in RPBE), though two of those were only a Cu precursor's own decomposition. The count stayed at 13 until more of nitrogen's steps were added, which made it 14, but that came after these results had been seen, so the gain is no test. It grew the metal in just 2 of 12 more that had been set aside as poorer tests. It grew a conducting nitride in 2 of 10 that did, and only from 450 °C. Of 28 that gave an oxide, another nitride or nothing, it wrongly grew the conductor in 11 (4 with that crowding), and nothing in 14. With O₂ or O₃ as the only co-reactant, all 12 processes of Co, Cu, Ni and W really gave oxides, but it gave the metal in 7. It was off by a mean 122 K (23% of the absolute temperature; +89 K with its sign) in 11 lowest reported temperatures of growth, most of all on the nitrides, against 79 K for guessing their median. In 11 temperatures of decomposition, many only bounds and none on Cu or Ni, it was off by 264 K (51%; +264 K), or 135 K (26%; +84 K) with graphite, against 66 K. Those figures count as 650 °C the 2 that didn't grow below that, and the 7 that didn't decompose (1 with graphite).", "Against the tabulated enthalpies of 26 whole reactions of 12 precursors (halides, carbonyls and RuO₄), for each molecule of precursor, the mean absolute error was 1.57 eV (47% of the mean size) in rev-vdW-DF2, 1.59 (47%) in r²SCAN+rVV10, 1.94 (57%) in optB88-vdW and 1.76 (52%) in RPBE. Every one was too far uphill in every method, so the methods' spread doesn't show this error. VASP repeated three of them in all but RPBE, and was a further 0.05 to 0.36 eV uphill (2% to 13% of the error). In rev-vdW-DF2, 93 differences between them of over 0.3 eV (5.1 on average) were 15% off, and 95% had the right sign. So rev-vdW-DF2 missed our pass mark (0.5 eV and 15%). For 3 that burn two precursors' ligands, the mean absolute error was 5.53 eV (8.9% of the mean size) in rev-vdW-DF2, 4.46 (7.1%) in r²SCAN+rVV10, 5.67 (9.1%) in optB88-vdW and 4.88 (7.8%) in RPBE. So rev-vdW-DF2 missed our pass mark (the same).", "Against 15 barriers of small molecules on Ru, Rh, Ir and NiAl, derived from measurements (three are those of functionals that match molecular beams, one of them RPBE), the mean absolute error was 0.41 eV (46% of the mean size) in rev-vdW-DF2, 0.50 (55%) in r²SCAN+rVV10, 0.35 (39%) in optB88-vdW and 0.16 (18%) in RPBE. On average rev-vdW-DF2 put the 7 from the gas 0.56 eV (77%) too low, the 5 splittings on the surface 0.29 eV (31%) too low and the 3 recombinations 0.28 eV (22%) too high. In rev-vdW-DF2, 29 differences between them of over 0.2 eV (0.87 on average) were 58% off, and 86% had the right sign. So rev-vdW-DF2 missed our pass mark (0.2 eV and 25%, with differences under 50% off and 85% right in sign). RPBE met it. Trends between faces are barely tested. No measured case had a halogen, a precursor or a large ligand, or was on Mo or a silicide.", "Against 9 binding energies of H, O and small molecules on Ru, Rh and Ir, derived from measurements, the mean absolute error was 0.33 eV (29% of the mean size) in rev-vdW-DF2, 0.49 (43%) in r²SCAN+rVV10, 0.33 (29%) in optB88-vdW and 0.29 (25%) in RPBE. In rev-vdW-DF2, all of them were too strong. RPBE's error is mostly that of NH₃ and two alkanes, which it binds too weakly or not at all. In rev-vdW-DF2, 7 differences between them of over 0.2 eV (0.61 on average) were 25% off, and 100% had the right sign. So rev-vdW-DF2 missed our pass mark (0.2 eV and 25%, with differences under 50% off and 85% right in sign). Trends between faces are barely tested. No measured case had a halogen, a precursor or a large ligand, or was on Mo or a compound."], "this_network": {"fragments": 48, "steps": {"with a saddle": 71, "with no saddle on their lowest proposed path": 1, "dropped, since a fragment of theirs falls apart by itself": 1, "left out for want of a value": 1}, "layers": 12, "left_out": ["SiF* + H* → HF* + Si*"]}, "how_steps_are_given": "Each functional's list is the reaction energy and the barrier (electronic, in eV), and log10 of the rate constant per second at 200, 300 and 400 °C. All are for the bare face, and count from reactants that lie apart, so crowding changes them. A rate is the constant times each reactant's coverage, and a landing's is for one site at its dose's pressure. The bonds and the prefactor are rev-vdW-DF2's, and the prefactor goes with the electronic barrier at 300 °C. The lists of fastest steps rank only scissions, chosen transfers and desorption, and not additions or most other reverse steps, which may be faster.", "cycle": {"simulation": "rev-vdW-DF2's at 400 °C", "outcome": "no growth of HfSi, with solid SiC favoured", "route": "A closed route for one unit of film, which doesn't run at any useful rate. It's pieced together from the commonest steps in any of that simulation's cycles, with a preference for taking up a co-reactant and for ordinary by-products.", "net": {"reaction": "HfF4(g) + 3 SiH3CH3(g) → HfSi(s) + 2 SiF2(g) + 3 H2(g) + 3 CH4(g)", "electronic energy, and free energy at 200, 300 and 400 °C with each gas at 1 bar, in eV": {"rev-vdW-DF2": [1.64, -0.54, -0.98, -1.43], "r²SCAN+rVV10": [2.18, 0.0, -0.45, -0.89], "optB88-vdW": [1.95, -0.23, -0.67, -1.12], "RPBE": [2.14, -0.04, -0.49, -0.93]}, "agreement": "The functionals agree on the sign at 300 °C, where they differ by up to 0.53 eV, or 82% of its mean size."}, "doses": [{"dose": "HfF4", "sum": "HfF4(g) + 3 Si* → HfSi(s) + 2 SiF2(g)", "steps": [{"step": "HfF4(g) → HfF4*", "rev-vdW-DF2": [-2.27, 0.0, 3.7, 3.7, 3.6], "r²SCAN+rVV10": [-2.7, 0.0, 3.3, 3.6, 3.6], "optB88-vdW": [-2.35, 0.0, 3.7, 3.7, 3.6], "RPBE": [-1.07, 0.0, 3.7, 3.7, 3.6]}, {"step": "HfF4* → HfF3* + F*", "rev-vdW-DF2": [0.42, 0.82, 4.8, 6.3, 7.4], "r²SCAN+rVV10": [0.54, 0.93, 3.5, 5.3, 6.5], "optB88-vdW": [0.43, 0.82, 4.7, 6.3, 7.3], "RPBE": [0.16, 0.47, 8.5, 9.3, 10.0], "bonds_at_the_saddle": "Hf–F 3.46 Å", "log10_prefactor": 13.5}, {"step": "HfF3* → HfF2* + F*", "rev-vdW-DF2": [0.71, 1.2, 0.0, 2.2, 3.8], "r²SCAN+rVV10": [0.85, 1.37, -1.8, 0.7, 2.5], "optB88-vdW": [0.7, 1.14, 0.6, 2.7, 4.2], "RPBE": [0.82, 1.15, 0.5, 2.7, 4.2], "bonds_at_the_saddle": "Hf–F 2.77 Å", "log10_prefactor": 12.8}, {"step": "HfF2* → HfF* + F*", "rev-vdW-DF2": [0.95, 1.61, -3.4, -0.4, 1.7], "r²SCAN+rVV10": [1.14, 1.83, -5.8, -2.4, 0.0], "optB88-vdW": [0.95, 1.63, -3.6, -0.5, 1.6], "RPBE": [0.63, 1.42, -1.3, 1.3, 3.1], "bonds_at_the_saddle": "Hf–F 4.15 Å", "log10_prefactor": 13.8}, {"step": "HfF* → Hf* + F*", "rev-vdW-DF2": [0.95, 1.52, -4.0, -1.2, 0.8], "r²SCAN+rVV10": [1.1, 1.58, -4.7, -1.7, 0.3], "optB88-vdW": [0.92, 1.44, -3.3, -0.6, 1.3], "RPBE": [1.08, 1.61, -5.0, -2.0, 0.1], "bonds_at_the_saddle": "Hf–F 2.92 Å", "log10_prefactor": 12.1}, {"step": "Si* + F* → SiF*", "times": "2", "rev-vdW-DF2": [0.62, 0.79, 4.0, 5.5, 6.5], "r²SCAN+rVV10": [0.72, 0.91, 2.7, 4.4, 5.6], "optB88-vdW": [0.58, 0.75, 4.5, 5.9, 6.8], "RPBE": [0.75, 0.87, 3.1, 4.7, 5.9], "bonds_at_the_saddle": "F–Si 2.25 Å", "log10_prefactor": 12.4}, {"step": "SiF* + F* → SiF2*", "times": "2", "rev-vdW-DF2": [0.02, 0.29, 9.5, 10.1, 10.5], "r²SCAN+rVV10": [-0.12, 0.2, 10.5, 10.9, 11.2], "optB88-vdW": [0.08, 0.34, 8.9, 9.6, 10.1], "RPBE": [0.0, 0.23, 10.1, 10.6, 10.9], "bonds_at_the_saddle": "Si–F 2.41 Å", "log10_prefactor": 12.6}, {"step": "SiF2* → SiF2(g)", "times": "2", "rev-vdW-DF2": [1.9, 1.9, -2.4, 0.9, 3.2], "r²SCAN+rVV10": [2.23, 2.23, -5.9, -2.0, 0.8], "optB88-vdW": [1.88, 1.88, -2.1, 1.2, 3.4], "RPBE": [1.36, 1.36, 3.4, 5.7, 7.3], "log10_prefactor": 17.7}, {"step": "Hf* → Hf(s)", "reaction_energy_eV": {"rev-vdW-DF2": -1.46, "r²SCAN+rVV10": -1.71, "optB88-vdW": -1.49, "RPBE": -1.51}}, {"step": "Hf(s) + Si* → HfSi(s)", "reaction_energy_eV": {"rev-vdW-DF2": -1.74, "r²SCAN+rVV10": -1.95, "optB88-vdW": -1.7, "RPBE": -1.73}}]}, {"dose": "SiH3CH3", "sum": "3 SiH3CH3(g) → 3 H2(g) + 3 CH4(g) + 3 Si*", "steps": [{"step": "SiH3CH3(g) → SiH3CH3*", "times": "3", "rev-vdW-DF2": [-1.26, 0.0, 5.1, 5.0, 5.0], "r²SCAN+rVV10": [-1.35, 0.0, 5.1, 5.0, 5.0], "optB88-vdW": [-1.2, 0.0, 5.1, 5.0, 5.0], "RPBE": [-0.49, 0.0, 5.1, 5.0, 4.9]}, {"step": "SiH3CH3* → SiH2CH3* + H*", "times": "3", "rev-vdW-DF2": [-0.11, 0.19, 11.6, 11.9, 12.1], "r²SCAN+rVV10": [-0.12, 0.21, 11.4, 11.7, 11.9], "optB88-vdW": [-0.04, 0.21, 11.4, 11.7, 11.9], "RPBE": [-0.06, 0.2, 11.5, 11.8, 12.0], "bonds_at_the_saddle": "Si–H 1.87 Å", "log10_prefactor": 13.6}, {"step": "SiH2CH3* → SiHCH3* + H*", "times": "3", "rev-vdW-DF2": [0.12, 0.27, 10.8, 11.2, 11.6], "r²SCAN+rVV10": [0.17, 0.31, 10.4, 10.9, 11.3], "optB88-vdW": [0.13, 0.3, 10.5, 11.0, 11.3], "RPBE": [0.16, 0.3, 10.6, 11.0, 11.4], "bonds_at_the_saddle": "Si–H 2.00 Å", "log10_prefactor": 13.7}, {"step": "SiHCH3* → SiCH3* + H*", "times": "3", "rev-vdW-DF2": [0.52, 0.57, 8.2, 9.2, 9.9], "r²SCAN+rVV10": [0.55, 0.6, 7.9, 8.9, 9.6], "optB88-vdW": [0.6, 0.62, 7.6, 8.7, 9.4], "RPBE": [0.64, 0.64, 7.3, 8.5, 9.3], "bonds_at_the_saddle": "Si–H 2.17 Å", "log10_prefactor": 14.1}, {"step": "SiCH3* → CH3* + Si*", "times": "3", "rev-vdW-DF2": [0.18, 0.69, 5.4, 6.6, 7.5], "r²SCAN+rVV10": [0.19, 0.78, 4.5, 5.8, 6.8], "optB88-vdW": [0.23, 0.68, 5.5, 6.7, 7.5], "RPBE": [0.41, 0.76, 4.7, 6.0, 6.9], "bonds_at_the_saddle": "C–Si 2.55 Å", "log10_prefactor": 12.7}, {"step": "CH3* + H* → CH4*", "times": "3", "rev-vdW-DF2": [-0.56, 0.55, 8.2, 9.2, 10.0], "r²SCAN+rVV10": [-0.59, 0.57, 8.0, 9.0, 9.8], "optB88-vdW": [-0.64, 0.49, 8.8, 9.7, 10.4], "RPBE": [-0.9, 0.29, 10.9, 11.5, 11.9], "bonds_at_the_saddle": "C–H 1.72 Å", "log10_prefactor": 14.1}, {"step": "CH4* → CH4(g)", "times": "3", "rev-vdW-DF2": [0.3, 0.3, 11.5, 11.9, 12.1], "r²SCAN+rVV10": [0.36, 0.36, 10.8, 11.3, 11.6], "optB88-vdW": [0.32, 0.32, 11.3, 11.7, 12.0], "RPBE": [-0.07, 0.0, 13.0, 13.1, 13.1], "log10_prefactor": 14.5}, {"step": "2 H* → H2*", "times": "3", "rev-vdW-DF2": [0.09, 0.67, 6.5, 7.7, 8.6], "r²SCAN+rVV10": [0.1, 0.71, 6.1, 7.4, 8.3], "optB88-vdW": [0.05, 0.66, 6.6, 7.8, 8.6], "RPBE": [-0.03, 0.62, 7.1, 8.2, 9.0], "bonds_at_the_saddle": "H–H 1.29 Å", "log10_prefactor": 13.6}, {"step": "H2* → H2(g)", "times": "3", "rev-vdW-DF2": [0.38, 0.38, 11.0, 11.6, 11.9], "r²SCAN+rVV10": [0.44, 0.44, 10.4, 11.1, 11.5], "optB88-vdW": [0.37, 0.37, 11.2, 11.7, 12.1], "RPBE": [0.18, 0.18, 13.0, 13.1, 13.1], "log10_prefactor": 14.9}]}]}, "competing_reactions": {"fastest_steps_of_each_reactant_and_ligand": {"HfF4*": [{"step": "HfF4* → HfF3* + F*", "values": "as above"}, {"step": "HfF4* + SiH3* → HfF3* + SiH3F*", "rev-vdW-DF2": [0.69, 0.95, 2.9, 4.6, 5.9], "r²SCAN+rVV10": [0.78, 1.05, 1.9, 3.8, 5.2], "optB88-vdW": [0.71, 0.99, 2.5, 4.3, 5.6], "RPBE": [0.43, 0.93, 3.1, 4.8, 6.1], "bonds_at_the_saddle": "Hf–F 2.04 Å, F–Si 2.15 Å", "log10_prefactor": 13.0}, {"step": "HfF4* + Si* → HfF3* + SiF*", "note": "Its top is the highest of several saddles.", "rev-vdW-DF2": [1.04, 1.21, 0.1, 2.4, 3.9], "r²SCAN+rVV10": [1.27, 1.36, -1.4, 1.1, 2.9], "optB88-vdW": [1.01, 1.17, 0.6, 2.8, 4.3], "RPBE": [0.91, 1.0, 2.3, 4.2, 5.5], "bonds_at_the_saddle": "Hf–F 3.51 Å, F–Si 1.68 Å", "log10_prefactor": 13.0}, {"step": "HfF4* → HfF4(g)", "rev-vdW-DF2": [2.27, 2.27, -6.0, -2.0, 0.8], "r²SCAN+rVV10": [2.7, 2.7, -10.7, -5.8, -2.5], "optB88-vdW": [2.35, 2.35, -6.9, -2.7, 0.2], "RPBE": [1.07, 1.07, 6.8, 8.6, 9.8], "log10_prefactor": 17.9}], "SiH3CH3*": [{"step": "SiH3CH3* → SiH2CH3* + H*", "values": "as above"}, {"step": "SiH3CH3* → SiH3CH3(g)", "rev-vdW-DF2": [1.26, 1.26, 3.7, 5.9, 7.5], "r²SCAN+rVV10": [1.35, 1.35, 2.7, 5.1, 6.8], "optB88-vdW": [1.2, 1.2, 4.3, 6.5, 7.9], "RPBE": [0.49, 0.49, 11.9, 12.7, 13.1], "log10_prefactor": 17.0}, {"step": "SiH3CH3* → SiH3* + CH3*", "rev-vdW-DF2": [0.5, 1.12, 1.0, 3.0, 4.4], "r²SCAN+rVV10": [0.51, 1.16, 0.5, 2.6, 4.1], "optB88-vdW": [0.6, 1.18, 0.3, 2.4, 3.9], "RPBE": [0.77, 1.29, -0.9, 1.5, 3.1], "bonds_at_the_saddle": "C–Si 2.12 Å", "log10_prefactor": 12.8}]}, "the_precursor_alone": {"about": "One dose and purge of the precursor on the clean face at 400 °C, in rev-vdW-DF2's simulation.", "gases_given_off_less_taken_up_per_nm2": {}, "left_on_each_nm2": {"Si*": 0.06}}, "by_thermodynamics": {"about": "Each reactant's most favourable overall reaction by itself or with the film, whatever its rate, among the calculated solids and this network's gases, by rev-vdW-DF2's free energy at 300 °C.", "HfF4": {"reaction": "HfF4(g) → HfF4(s)", "electronic energy, and free energy at 200, 300 and 400 °C with each gas at 1 bar, in eV": {"rev-vdW-DF2": [-1.99, -0.91, -0.7, -0.5], "r²SCAN+rVV10": [-2.72, -1.64, -1.43, -1.23], "optB88-vdW": [-2.29, -1.21, -1.0, -0.8], "RPBE": [-0.54, 0.53, 0.74, 0.95]}, "agreement": "The functionals disagree on the sign at 300 °C, where they differ by up to 2.17 eV, or 224% of its mean size."}, "SiH3CH3": {"reaction": "3 HfSi(s) + SiH3CH3(g) → 2 HfSi2(s) + HfC(s) + 3 H2(g)", "electronic energy, and free energy at 200, 300 and 400 °C with each gas at 1 bar, in eV": {"rev-vdW-DF2": [-0.06, -1.36, -1.55, -1.76], "r²SCAN+rVV10": [0.24, -1.06, -1.26, -1.46], "optB88-vdW": [0.0, -1.3, -1.49, -1.7], "RPBE": [0.7, -0.6, -0.8, -1.0]}, "agreement": "The functionals agree on the sign at 300 °C, where they differ by up to 0.75 eV, or 59% of its mean size."}}, "decomposition_in_the_gas": {"method": "Single points in Gaussian bases in our DFT code, on PBE0-D3(BJ) structures, for the single steps that a search with the learned potential OrbMol-v2 found likeliest. Saddles have transition-state theory's rates, and bonds that break without one a ceiling, from rejoining at every collision. The rates are for 10 Pa of the vapour in 100 Pa of N2, and are forward ones alone, so less is lost where the products rejoin. Surfaces, chains and routes of several steps aren't counted, and can be far faster. Against 5 measured rates of silanes' and aluminium alkyls' eliminations at high pressure, the rates were off by a mean factor of 18.1 in ωB97M-V, 19.8 in PBE0-D3(BJ) and 86.0 in r²SCAN-D4. As free-energy barriers, in ωB97M-V, 8 differences between them of over 0.2 eV (0.68 on average) were 29% off, and 100% had the right sign. So ωB97M-V missed our pass mark (tenfold, with differences under 50% off and 85% right in sign). No transition metal's rate was checked, nor the slowing at low pressure. These rates aren't in the simulation.", "HfF4": {"fastest_at_400_°C": "HfF4 → HfF3 + F", "doubts": ["Some of these results are doubtful; see the notes after them."], "log10 of a ceiling on the calculated channels' forward rate per second at 200, 300 and 400 °C": {"ωB97M-V": [-55.9, -43.1, -34.3], "PBE0-D3(BJ)": [-54.0, -41.6, -33.0], "r²SCAN-D4": [-55.5, -42.9, -34.1], "ωB97M(2)": [-55.4, -42.7, -33.9], "CCSD(T)": [-57.0, -43.9, -35.0]}, "notes_on_the_results": {"doubts": ["The splitting of Hf2F8 isn't counted as decomposition. In ωB97M-V, 4.24% of the formula units in 10 Pa are single HfF4 at 100 °C, and 100% at 400 °C. The total lacks their reactions with each other, and the oligomers' own channels."]}}, "SiH3CH3": {"fastest_at_400_°C": "SiH3CH3 → SiHCH3 + H2", "doubts": ["This molecule is one of the check's. At 915 °C and high pressure, ωB97M-V's rate for single molecules is 1.8 times too slow."], "log10 of the calculated channels' forward rate per second at 200, 300 and 400 °C": {"ωB97M-V": [-14.1, -9.2, -5.7], "PBE0-D3(BJ)": [-12.9, -8.2, -4.9], "r²SCAN-D4": [-12.6, -7.9, -4.7], "ωB97M(2)": [-15.1, -10.0, -6.4], "CCSD(T)": [-14.6, -9.5, -6.0]}}}}, "simulated_growth": {"about": "Simulated every 25 °C. Growth is the metal's atoms a nm² in the last cycle, and counts from 0.15. It's unlimited, as in chemical vapour deposition, if it's over 30 or if a dose of the precursor by itself still deposits over a quarter as much after 200 to 1,900 s of it, on the shared steps, which lack any traps or routes that this cycle's add. That deposit may then still be changing, by tenfold or more. What one reactant deposits otherwise is named at about that share, and etching is a net loss of the metal. Such rates assume an endless supply of gas. Self-limited growth needn't be saturated, since the cycle may clear the residues that stop a reactant by itself. A window is where growth is self-limited, the metal's share of the deposit is within 9 at.% of the film's, the precursor doesn't go on depositing with its residues, and no foreign solid is named. One is named only if it's favoured at the end of every dose (in unlimited growth, of the precursor's), among the elements and the incomplete set of compounds, nearly all binary, that were calculated. The face also has to hold over one atom a nm² of each of its foreign elements, even if only in whole ligands, so a solid may be favoured within a window too. Of several, the one that gains most for each of its atoms is named, though another may be more stable. All four functionals put every checked deposition from a halide, a carbonyl or RuO4 too far uphill, by about half of its enthalpy's mean size, so a lack of growth, or etching, may be false even where they agree.", "doubt": "HfF3 leaves as fast as its vapour pressure in the model allows at 575 to 600 °C in r²SCAN+rVV10. That rate is an upper bound, and the pressure can be several powers of ten off, so any etching, onset or end of growth there is unsure. In rev-vdW-DF2 HfF4's dose is over 10,000 times its vapour pressure at 50 to 225 °C, so it would probably just condense there. The model doesn't let it, so any growth there may be false.", "rev-vdW-DF2": {"outcomes": {"50 to 500 °C": "no growth of HfSi, with solid SiC favoured", "525 to 650 °C": "no growth of HfSi, with solid C favoured"}, "°C": [100, 150, 200, 250, 300, 350, 400], "Hf in a cycle": [0, 0, 0, 0, 0, 0, 0], "Si in a cycle": [0, 0, 0, 0, 0, 0, 0], "Hf from the precursor alone": [0, 0, 0, 0, 0, 0, 0], "at_400_°C_where_the_cycles_give_no_growth": {"left_on_each_nm2": {"Si*": 15, "C2*": 4.0}, "most_limiting_step": "SiF* + F* → SiF2*, in the dose and purge of HfF4. Its barrier on the bare face is 0.29 eV. Made ten times faster both ways, it raises the growth a few cycles later from 0.00066 to 0.0014, the most of 21 tried that pile up no residue. Over the last 20 of 200 more cycles the mean growth is 0.0013 with that haste, and 0.00063 without."}}, "r²SCAN+rVV10": {"outcomes": {"50 °C": "no growth of HfSi, with solid SiC favoured", "75 °C": "no growth of HfSi", "100 to 125 °C": "no growth of HfSi, with solid SiC favoured", "150 °C": "no growth of HfSi", "175 to 550 °C": "no growth of HfSi, with solid SiC favoured", "575 to 650 °C": "no growth of HfSi, with solid C favoured"}, "°C": [100, 150, 200, 250, 300, 350, 400], "Hf in a cycle": [0, 0, 0, 0, 0, 0, 0], "Si in a cycle": [0, 0, 0, 0, 0, 0, 0], "Hf from the precursor alone": [0, 0, 0, 0, 0, 0, 0], "at_400_°C_where_the_cycles_give_no_growth": {"left_on_each_nm2": {"Si*": 15, "C2*": 1.9, "HfF4*": 0.44, "HfF3*": 0.11}}}, "optB88-vdW": {"outcomes": {"50 °C": "no growth of HfSi, with solid SiC favoured", "75 to 125 °C": "no growth of HfSi", "150 to 500 °C": "no growth of HfSi, with solid SiC favoured", "525 to 650 °C": "no growth of HfSi, with solid C favoured"}, "°C": [100, 150, 200, 250, 300, 350, 400], "Hf in a cycle": [0, 0, 0, 0, 0, 0, 0], "Si in a cycle": [0, 0, 0, 0, 0, 0, 0.0064], "Hf from the precursor alone": [0, 0, 0, 0, 0, 0, 0], "still_changing_in_the_last_cycle": "400 °C", "at_400_°C_where_the_cycles_give_no_growth": {"left_on_each_nm2": {"Si*": 15, "C2*": 3.5, "C*": 0.096}, "most_limiting_step": "SiF* + F* → SiF2*, in the dose and purge of HfF4. Its barrier on the bare face is 0.34 eV. Made ten times faster both ways, it raises the growth a few cycles later from 0.0031 to 0.0069, the most of 19 tried that pile up no residue. Over the last 20 of 200 more cycles the mean growth is 0.0059 with that haste, and 0.0027 without."}}, "RPBE": {"outcomes": {"50 to 650 °C": "no growth of HfSi"}, "°C": [100, 150, 200, 250, 300, 350, 400], "Hf in a cycle": [0, 0, 0, 0, 0, 0, 0], "Si in a cycle": [0, 0, 0, 0, 0, 0, 0], "Hf from the precursor alone": [0, 0, 0, 0, 0, 0, 0], "at_400_°C_where_the_cycles_give_no_growth": {"left_on_each_nm2": {"Si*": 15, "C2*": 0.14}, "most_limiting_step": "HfF* → Hf* + F*, in the dose and purge of HfF4. Its barrier on the bare face is 1.61 eV. Made ten times faster both ways, it raises the growth a few cycles later from 4.8e-08 to 4.8e-07, the most of 28 tried that pile up no residue. Over the last 20 of 200 more cycles the mean growth is 4.8e-07 with that haste, and 4.8e-08 without. It makes a bare adatom, which real growth may not need."}}, "rev-vdW-DF2, if every adsorbate crowds every other": {"50 °C": "no growth of HfSi, with solid SiC favoured", "75 to 125 °C": "no growth of HfSi, with solid C favoured", "150 to 650 °C": "no growth of HfSi"}, "rev-vdW-DF2, if a metal atom can join or leave the film with one halogen, as at a kink": {"50 to 500 °C": "no growth of HfSi, with solid SiC favoured", "525 to 625 °C": "no growth of HfSi, with solid C favoured", "650 °C": "self-limited growth, off the film's composition, with solid C favoured"}}, "one_simulated_cycle": {"about": "Cycle 100 of rev-vdW-DF2's simulation at 400 °C, on each nm². Only the largest amounts are given.", "doses": [{"dose": "HfF4", "gases_given_off_less_taken_up": {}, "left_after_its_purge": {"Si*": 15, "C2*": 4.0}, "change_in_solids": {}}, {"dose": "SiH3CH3", "gases_given_off_less_taken_up": {"H2(g)": 0.008}, "left_after_its_purge": {"Si*": 15, "C2*": 4.0}, "change_in_solids": {}}]}, "simulated_window_up_to_400_°C": {"rev-vdW-DF2": "none", "r²SCAN+rVV10": "none", "optB88-vdW": "none", "RPBE": "none", "agreement": "No functional has one.", "rev-vdW-DF2, if every adsorbate crowds every other": "none", "rev-vdW-DF2, if the steps whose tops weren't found have no barrier": "none", "rev-vdW-DF2, if a metal atom can join or leave the film with one halogen, as at a kink": "none"}}